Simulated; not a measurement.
{"formula": "CrV3(PO4)6", "space_group": "R3", "property": "surface energy and band edges", "of": {"face": "(1 0 -1 1)", "terminations": ["O, with O at 0.21 Å and P at 0.29 Å beneath it as cut", "O, with O at 0.21 Å and V at 0.34 Å beneath it as cut"]}, "method": {"name": "r²SCAN+U (U = 1 eV on Cr and 1 eV on V) on a slab", "program": "dft"}, "notes": ["The cut parts a slightly buckled plane of atoms, and a face that ends in the whole plane can have very different values.", "The cut breaks 4.8 V–O (1.81 to 1.90 Å), 3.2 Cr–O (1.95 to 1.96 Å) and 1.6 P–O (1.55 Å) bonds per nm², for the two new faces together.", "The slab's two sides differ, so its energy and stress are their means, and any pair of numbers is in the order of the terminations.", "With a U, the d or f electrons at a face may have several states, and no other was sought.", "The slab is bare and stoichiometric. A learned potential (PET-OMat) chose its cut.", "The remaining notes are on the crystal's structure and ground state.", "In our tests on oxides, the gap in r²SCAN with a U missed measured ones by 0.5 eV on average, and was about as often too wide as too narrow.", "r²SCAN+U can choose the wrong magnetic order, or give one to a crystal that really has none."], "caution": "Some of these results are doubtful; see the notes after them.", "structure": {"cell": {"a": 8.3, "c": 21.454}, "sites": [["Cr", "3a", 0, 0, 0.0016], ["V", "3a", 0, 0, 0.2211], ["V", "3a", 0, 0, 0.4983], ["V", "3a", 0, 0, 0.7168], ["P", "9b", 0.0038, 0.2824, 0.108], ["P", "9b", -0.0023, 0.7198, 0.6093], ["O", "9b", -0.0112, 0.8136, 0.549], ["O", "9b", 0.064, 0.2099, 0.7634], ["O", "9b", 0.0023, 0.8226, 0.2695], ["O", "9b", 0.0708, 0.218, 0.0538], ["O", "9b", 0.1444, 0.4915, 0.1174], ["O", "9b", 0.1864, 0.7409, 0.6164], ["O", "9b", 0.1557, 0.4753, 0.8352], ["O", "9b", 0.192, 0.7315, 0.3313]], "relaxed_in": "r²SCAN+U (U = 1 eV on Cr and 1 eV on V)", "starting_structure": "a calculated one from the Materials Project", "slab": {"atoms": 102, "thickness_A": 20.4, "surface_cell": {"a": 8.3, "b": 8.61, "gamma": 118.8}}}, "values": {"mean_surface_energy_J_per_m2": null, "ionisation_energy_eV": null, "electron_affinity_eV": null}, "ground_state": {"method": "r²SCAN+U", "program": "dft", "energy_above_hull_meV_per_atom": 36, "magnetic_order": "ferromagnetic", "kind_of_order_is_decided_in_this_method": false}, "notes_on_the_results": {"notes": ["As cut, the slab has an electric field inside, from a polar cut or from charge that passes between its sides, and it wasn't relaxed. Another termination of this face needn't have one. Such a field tilts a slab's levels, and makes its energy depend on its thickness. So its figures are unreliable, and none is given as a value.", "The remaining notes are on the crystal's structure and ground state.", "The magnetic order is undecided, since the lowest states are too close to rank with confidence. The spins lie 8.3 Å or more apart and hardly couple, so they would be paramagnetic at all but the lowest temperatures."], "on_the_method": {"known_error": "None applies, since it gives no value."}}, "run_times": {"this_property": ["The learned potential PET-OMat, first guess at the structure, which DFT may not use (34 atoms): 12 s on 4 vCPUs (Intel Xeon).", "The learned potential PET-OMat, screening and relaxations of candidate slabs, 5 runs: from 9 s (at most 96 atoms) to 25 min (at most 200 atoms, 11 faces) on 16 vCPUs, summing to 41 min.", "r²SCAN+U single point, 25 runs (spin-polarised): from 41 s (68 atoms, 4 k-points, cell with vacuum) to 28 min (170 atoms, 12 k-points, cell with vacuum) on 16 vCPUs, summing to 3.4 h.", "r²SCAN+U single point, 3 runs (170 atoms, 35 k-points, spin-polarised, cell with vacuum): 16 to 45 min each on 32 vCPUs, summing to 81 min.", "r²SCAN+U relaxation in a fixed cell, 9 runs (spin-polarised, cell with vacuum): from 3.1 min (68 atoms, 9 k-points, 7 steps) to 30 min (102 atoms, 25 k-points, 8 steps) on 16 vCPUs, summing to 1.8 h.", "r²SCAN+U relaxation in a fixed cell (170 atoms, 20 k-points, spin-polarised, cell with vacuum, 10 steps): 32 min on 32 vCPUs (Intel Xeon).", "r²SCAN+U single point with band energies, 4 runs (spin-polarised): from 23 s (34 atoms, 4×4×4 k-mesh, bands at 1 k-point) to 28 min (170 atoms, 12 k-points, bands at 17 k-points, cell with vacuum) on 16 vCPUs, summing to 45 min.", "r²SCAN+U single point with band energies (34 atoms, 16 k-points, bands at 1 k-point, spin-polarised): 27 s on 4 vCPUs (Intel Xeon).", "r²SCAN+U single point with band energies (170 atoms, 35 k-points, bands at 17 k-points, spin-polarised, cell with vacuum): 25 min on 32 vCPUs (Intel Xeon).", "HSE06 single point with band energies (34 atoms, 16 k-points, bands at 5 k-points, spin-polarised): 1.8 min on 16 vCPUs (AMD EPYC).", "HSE06 single point, 4 runs (spin-polarised, cell with vacuum): from 4.3 min (68 atoms, 4 k-points) to 33 min (102 atoms, 6 k-points) on 16 vCPUs, summing to 68 min.", "Together these used 198 vCPU-hours.", "These runs were for 5 cuts of its faces together."]}}